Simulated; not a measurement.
{"formula": "Co2SiO4", "space_group": "Pnma", "property": "relaxed structure and ground state", "method": {"name": "PBE+D3", "program": "dft", "in_general": "The crystal is relaxed with density functional theory in a plane-wave PAW code, using PBE+D3, with spin. That is PBE, a GGA functional, with the D3(BJ) correction for dispersion forces. DFT starts from a learned potential's guess (PET-MAD or PET-OMat) where that lies near the starting structure, and from the starting structure too where the guess goes far. A few collinear magnetic orders are tried wherever a moment survives, and the relaxation keeps the starting symmetry unless such an order lowers it. All this is at 0 K, for perfectly ordered crystals, without zero-point energy, spin–orbit coupling or a Hubbard U."}, "caution": "Some of these results are doubtful; see the notes after them.", "structure": {"cell": {"a": 10.082, "b": 5.955, "c": 4.851}, "sites": [["Co", "4a", 0, 0, 0], ["Co", "4c", 0.2293, 0.25, 0.4957], ["Si", "4c", 0.4058, 0.25, 0.9276], ["O", "4c", 0.0581, 0.25, 0.7099], ["O", "4c", 0.4065, 0.25, 0.2656], ["O", "8d", 0.164, 0.5292, 0.2798]], "relaxed_in": "PBE+D3", "starting_structure": "a measured one from the Crystallography Open Database", "before_relaxation": {"space_group": "Pnma", "cell": {"a": 10.3, "b": 6.003, "c": 4.782}, "sites": [["Co", "4a", 0, 0, 0], ["Co", "4c", 0.2235, 0.25, 0.4914], ["Si", "4c", 0.4051, 0.25, 0.9282], ["O", "4c", 0.0513, 0.25, 0.7156], ["O", "4c", 0.408, 0.25, 0.2671], ["O", "8d", 0.1642, 0.5336, 0.2817]]}}, "values": {"volume_Å3_per_atom": 10.4, "density_g_per_cm3": 4.79, "formation_energy_eV_per_atom": -1.543, "band_gap_eV": 0.13, "least_direct_gap_eV": 0.19, "magnetic_order": "antiferromagnetic", "net_spin_moment_μB_per_formula_unit": 0.0, "largest_atomic_spin_moment_μB": 2.44}, "measured": ["Measured at 300 K: a = 10.300 Å, b = 6.003 Å and c = 4.782 Å (Sazonov et al., Acta Crystallographica B, 2008; COD 2104226). The relaxed volume is 1.5% smaller. In the measured cell, the relaxed fractional coordinates put every atom within 0.08 Å of its measured place."], "notes_on_the_results": {"notes": ["Relaxed Co₂SiO₄: space group Pnma, 28 atoms in the primitive cell, 10.40 Å³ per atom, 4.79 g/cm³", "Neighbours: Co1 has 6 O (2 at 2.10, 2 at 2.13 and 2 at 2.15 Å) [CoO₆ octahedron, angles 75 to 105°]. Co2 has 6 O at 2.01 to 2.19 Å [CoO₆ octahedron, angles 74 to 107°]. Si has 4 O (1 at 1.64, 2 at 1.65 and 1 at 1.67 Å) [SiO₄ tetrahedron, angles 103 to 116°]. O1 has 1 Si at 1.67 Å and 3 Co (1 at 2.01 and 2 at 2.13 Å). O2 has 1 Si at 1.64 Å and 3 Co (2 at 2.10 and 1 at 2.11 Å). O3 has 1 Si at 1.65 Å and 3 Co (1 at 2.07, 1 at 2.15 and 1 at 2.19 Å). The shortest Co–Si distance is 2.72 Å, Co–Co 2.98 Å and Si–Si 3.60 Å.", "Formation energy: −1.543 eV per atom, from ferromagnetic hcp Co (space group P6_3/mmc), Si (space group Fd-3m) and O₂ molecules.", "D3's coefficients for Co aren't steady in this crystal. As its lengths go from 85% to 102%, their change moves D3's energy by 33 meV per atom, by the program s-dftd3. In our tests of HSE06+D3, crystals in which it moved by over 8 meV per atom typically came out 2% larger in volume than in r²SCAN+rVV10, and others 3% smaller. So this cell and its energy may be false.", "Magnetism: antiferromagnetic, with no net moment. Spins are parallel out to 3.11 Å, and opposed in all of the Co1–Co2 pairs at 3.65 Å and in all at 3.68 Å. The spins form alternating (001) layers, 2.4 Å apart. The moments within atomic spheres, whose radii are about 0.4 of each atom's shortest bond and so grow with it, are Co1 ±2.42, Co2 ±2.44, O1 ±0.03, O2 ±0.13, O3 ±0.04 μB.", "This is the lowest state found from 38 collinear starts. On the structure relaxed from parallel spins, rougher runs with fewer k-points give the states these energies in meV per Co, by the share of pairs that are opposed: this order (none of Co1–Co1 at 2.97 Å, none of Co1–Co2 at 3.11 Å and all at 3.67 Å), −28; none of Co1–Co1 at 2.97 Å, half of Co1–Co2 at 3.11 Å and none at 3.67 Å, −20; half of Co1–Co1 at 2.97 Å, 1/4 of Co1–Co2 at 3.11 Å and 3/4 at 3.67 Å, −16.9; all of Co1–Co1 at 2.97 Å, half of Co1–Co2 at 3.11 Å and half at 3.67 Å, −2.3; parallel, 0. With each relaxed and with the full k-points, this state lies 31 meV per Co below parallel spins. The list leaves out further states, from −12.7 up.", "Band gap (PBE+D3): 0.13 eV, indirect, from a point near k = (0.5, 0.29, 0) to a point near k = (0.49, 0.32, 0.5). The least direct gap is 0.19 eV, at a point near k = (0.5, 0.29, 0). Here k is in the reciprocal axes of the conventional cell."], "on_the_method": {"caveats": ["D3's coefficients for Co aren't steady in this crystal. As its lengths go from 85% to 102%, their change moves D3's energy by 33 meV per atom, by the program s-dftd3. In our tests of HSE06+D3, crystals in which it moved by over 8 meV per atom typically came out 2% larger in volume than in r²SCAN+rVV10, and others 3% smaller. So this cell and its energy may be false.", "D3's coefficients change steeply with this crystal's size, which may have given it a false cell, energy, modulus or magnetic order."]}}, "run_times": {"this_calculation": ["The learned potential PET-OMat, first guess at the structure, which DFT may not use (28 atoms): 12 s on 4 vCPUs (Intel Xeon).", "PBE+D3 single point, 22 runs (28 atoms): from 12 s (48 k-points, light settings) to 4.8 min (48 k-points, spin-polarised, light settings) on 4 vCPUs, summing to 47 min.", "PBE+D3 single point, 22 runs (spin-polarised): from 21 s (28 atoms, 128 k-points) to 2.2 min (28 atoms, 48 k-points, light settings) on 16 vCPUs, summing to 21 min.", "PBE+D3 relaxation, 3 runs (28 atoms, spin-polarised): from 3.5 min (64 k-points, 13 steps) to 16 min (144 k-points, 12 steps) on 16 vCPUs, summing to 24 min.", "PBE+D3 single point with band energies, 3 runs (28 atoms, 144 k-points, spin-polarised): from 42 s (bands at 15 k-points) to 87 s (bands at 25 k-points) on 16 vCPUs, summing to 3.1 min.", "s-dftd3, D3 dispersion energies at several volumes (28 atoms): 1 s on 4 vCPUs (Intel Xeon).", "Together these used 16 vCPU-hours."]}}